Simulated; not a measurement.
{"formula": "CaCN2", "space_group": "R-3m", "property": "refractive index and optical absorption", "method": {"name": "r²SCAN by independent particles, moved to HSE06's gap, without excitons, local fields, phonons or spin–orbit coupling", "program": "dft", "known_error": "In our tests on 54 crystals with direct gaps over 1.2 eV, it missed the refractive index measured below the gap by 3% on average, while Abbe numbers were about a quarter too high, and absorption near the edge was often only half the measured."}, "notes": ["Local fields, which are strong in a molecule or a molecular ion, would lower the index most along its bonds, and can halve the birefringence.", "Coordinates of k are in the reciprocal axes of the conventional cell.", "The remaining notes are on the crystal's structure and ground state.", "The gap in r²SCAN is typically 20 to 30% too narrow, by our tests."], "structure": {"cell": {"a": 3.683, "c": 14.795}, "sites": [["Ca", "3a", 0, 0, 0], ["C", "3b", 0, 0, 0.5], ["N", "6c", 0, 0, 0.417]], "relaxed_in": "r²SCAN", "starting_structure": "a measured one from the Crystallography Open Database"}, "values": {"refractive_index_at_long_wavelengths": 1.83, "electronic_permittivity": 3.36, "refractive_index_at_589_nm": 1.87, "refractive_index_at_589_nm_by_polarisation": {"across c": 1.65, "along c": 2.26}, "birefringence_at_long_wavelengths": 0.562, "birefringence_at_589_nm": 0.61, "abbe_number": 32, "onset_of_direct_absorption_at_1_per_μm_eV": 5.64, "onset_above_band_gap_eV": 0.83, "onset_of_direct_absorption_at_10_per_μm_eV": 5.85, "direct_absorption_at_589_nm_per_μm": 0, "efficiency_of_an_ideal_solar_cell_0.5_μm_thick_by_direct_absorption_percent": 0.0}, "ground_state": {"method": "r²SCAN", "program": "dft", "energy_above_hull_meV_per_atom": 0, "magnetic_order": "none"}, "notes_on_the_results": {"notes": ["Every transition is moved up by 0.79 eV, which makes the least direct gap 5.63 eV, as in HSE06. The band gap in HSE06 is 4.82 eV, and without phonons nothing is absorbed between the two.", "The transition across r²SCAN's least direct gap, at the zone-boundary point k = (0.5, 0, 0.5), is weak: its Kane energy 2|p|²/m is 0.48 eV, as a mean over polarisations (0.72 across c and 0.00 along c). The first transition at that point whose mean Kane energy is 1 eV or more lies 0.46 eV higher.", "The polarisations' onsets lie close together: their spread, from where one reaches 1 per μm to where all do, is 0.01 eV.", "Up to 13 eV, the mean ε₂, smoothed, has peaks of 6.2 at 7.6 eV, 3.0 at 9.3 eV and 3.1 at 11.0 eV.", "The onsets share the error of HSE06's gap. In our tests on crystals other than halides to which it gave 4 to 6 eV, HSE06 missed 14 measured band gaps by 0.4 eV on average, nearly always too narrow, and 28 edges of absorption by as much, either way."]}, "run_times": {"this_property": ["HSE06 single point with band energies (4 atoms, 108 k-points, bands at 3 k-points): 38 s on 16 vCPUs (AMD EPYC).", "r²SCAN single point with independent-particle optics, 2 runs (4 atoms, 320 k-points): 6 s (1 k-point for the optics, 14 empty bands) and 23 s (19 empty bands) on 4 vCPUs (Intel Xeon).", "Together these used 12 vCPU-minutes."]}}